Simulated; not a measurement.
{"material": "amorphous SiO₂/largely crystalline HfO₂ with an oxide layer of 75% Sn and 25% Lu", "family": "dipole layers between amorphous silica and largely crystalline hafnia", "design": {"dopant": "Lu", "codopant": "Sn", "share": 75}, "added_cations_1e14_per_cm2": {"Lu": 1.81, "Sn": 5.44}, "method": "Learned potentials made this structure. NEP89 quenched the two films, and PET-MAD relaxed them, and then, with every mass set to 25 u, melted the middle of the stack at 5000 K, held it at 3200 K for 4.5 ps, cooled it to 1400 K in 9 ps and then to 100 K, and relaxed it. r²SCAN at 500 eV (PAW, Γ point, dipole correction) then relaxed it for up to 12 steps, towards 0.12 eV/Å. Atoms tagged 0 stayed where the potentials put them, and those tagged 2 moved as one body. The undoped stacks' and crystalline oxides' values were calculated beforehand in the DFT code, with the same PAW files. A threshold shift is the vacuum step of a blank, which is the same stack with a layer of HfO₂, less this stack's.", "check_against_measurements": "This method missed its check: for six elements, differences between mean shifts were 0.32 V off, where 0.25 was allowed and predicting no change gives 0.44. That supports a large change's direction, and not its size. The other quantities are unchecked. No measured shift was compared for Lu. No measured shift was compared for Sn.", "limits": "There is no silicon channel, gate metal or fixed charge, and the layer was put at the interface by hand. The potentials have no explicit long-range electrostatics. PET-MAD's energies favour large dipoles more than r²SCAN's do, so it probably exaggerates differences between layers. The slab's free faces can set its gap. The melt's height is fixed by an assumed volume for each oxide, which the added thickness mostly repeats.", "note": "This is one small glass. Its step scatters from glass to glass by 0.6 to 1.2 V, depending on the layer, so only the mean of many is a prediction. A state's shares are as the DFT code divides it among the atoms, and another division would give other shares.", "zero_of_the_shifts": "The blank only adds HfO₂ to HfO₂, which should shift nothing, yet its vacuum step lies 0.26 ± 0.05 V from that of the stack with no layer, for an unknown cause. So the zero of these shifts is unsure by about that much, and those from the blank were mostly more negative than the measured ones. This layer's mean shift is negative from the blank and positive from the stack with no layer, so the calculation doesn't show which way it moves a threshold.", "threshold_shift_of_all_cells_V": {"mean": -0.09, "standard_error": 0.071, "cells": 122, "mean_from_the_stack_with_no_layer": 0.162}, "r2SCAN": {"vacuum_step_hafnia_less_silica_eV": -1.028, "slab_gap_eV": 3.045, "highest_filled_state_shares": {"O": 0.94, "Si": 0.0, "Hf": 0.06, "Lu": 0.0, "Sn": 0.0}, "lowest_empty_state_shares": {"O": 0.61, "Si": 0.01, "Hf": 0.07, "Lu": 0.01, "Sn": 0.3}, "threshold_shift_V": -0.062, "largest_force_left_eV_per_angstrom": 0.121, "dopants": {"Lu": {"effective_coordination_number": 5.23, "oxygen_bond_angstrom": 2.208, "share_of_its_oxygens_on_Si": 0.11, "share_of_its_oxygens_on_Hf": 0.67}, "Sn": {"effective_coordination_number": 4.72, "oxygen_bond_angstrom": 2.007, "share_of_its_oxygens_on_Si": 0.21, "share_of_its_oxygens_on_Hf": 0.67}}, "Si_O_Si_bridges": 45, "oxygens_on_one_Si": 6, "O_O_bonds": 0}, "structure_from_the_learned_potentials": {"cell_angstrom": [10.5, 10.5, 29.0], "elements": "O O O Si O O Si Si O O O O O O Si O O Si Si O O O Si O O Si Si Si Si O O O Si Si O O O O O O O O O Si O Si O O O O O O Si Si Si O Si O Si O Si O O Si O Si Si O O O O O O O Hf Hf O O O Hf O O O Hf O Hf Hf O O O O Hf O Hf O O Hf O Hf O Hf O O Hf O Hf O O O O O O Hf O O O O Hf Hf Hf O O O O O Hf O Hf O O O Hf Hf Hf O O Hf O Hf O O O O O O O Lu O O Sn O Sn O O Sn Sn O Sn Sn O O O O Lu O O O", "tags": "01010100010011000111100111110000001010000111001100110011100000001111001121211112211112222111111121111222212212222111221122211112121121122122112111111111111111111111111", "positions_angstrom": [[1.491, 1.993, 8.624], [2.281, 4.217, 9.999], [9.067, 2.102, 5.118], [3.949, 2.016, 11.664], [9.126, 8.83, 7.276], [2.216, 7.431, 14.429], [10.117, 4.784, 8.0], [3.852, 3.66, 6.287], [1.049, 8.034, 7.343], [5.217, 8.643, 9.764], [8.272, 7.332, 5.276], [5.706, 0.946, 7.845], [7.249, 1.948, 9.79], [0.361, 10.155, 8.701], [5.2, 6.271, 6.902], [8.322, 10.027, 5.081], [3.523, 3.583, 7.847], [0.58, 0.992, 9.536], [2.06, 4.462, 11.575], [0.517, 4.223, 11.964], [7.577, 7.756, 10.661], [2.605, 4.09, 5.375], [10.39, 8.672, 8.278], [6.391, 9.813, 11.814], [9.365, 6.188, 11.623], [8.472, 2.056, 10.884], [6.613, 9.021, 10.4], [9.696, 4.687, 11.146], [1.323, 4.971, 5.749], [8.034, 4.657, 5.472], [4.728, 7.453, 5.896], [4.507, 6.543, 8.349], [7.152, 0.854, 8.596], [3.943, 8.838, 6.192], [2.888, 7.668, 10.114], [4.949, 4.838, 6.197], [10.06, 4.773, 9.575], [9.481, 3.463, 7.296], [6.614, 1.457, 5.399], [8.233, 0.871, 7.377], [0.058, 4.29, 5.01], [7.399, 9.947, 9.347], [1.442, 0.089, 13.688], [4.01, 7.933, 8.997], [1.112, 4.947, 7.378], [1.286, 8.006, 5.73], [9.762, 1.797, 9.921], [3.753, 2.085, 10.061], [4.82, 10.1, 5.765], [6.773, 6.34, 7.163], [8.526, 3.614, 11.377], [10.046, 7.889, 9.666], [9.26, 3.594, 5.679], [5.319, 1.043, 6.255], [2.748, 2.954, 9.091], [4.268, 8.004, 12.426], [1.984, 10.374, 12.187], [9.29, 6.03, 7.36], [9.034, 8.709, 5.651], [0.013, 8.662, 5.002], [8.076, 6.075, 6.279], [2.578, 8.879, 5.342], [1.52, 6.485, 5.252], [8.101, 0.973, 5.754], [5.231, 2.416, 12.474], [2.91, 7.519, 11.745], [9.157, 7.674, 11.021], [9.473, 8.719, 12.245], [3.565, 8.89, 7.771], [4.25, 2.17, 5.859], [3.538, 0.444, 12.142], [8.552, 1.069, 12.134], [6.841, 5.45, 23.292], [6.574, 2.346, 17.622], [4.129, 5.687, 23.392], [9.113, 6.142, 16.369], [2.562, 0.845, 19.937], [3.297, 9.479, 21.266], [4.199, 9.801, 15.208], [4.245, 1.784, 23.431], [8.153, 0.335, 23.434], [8.286, 5.696, 14.648], [9.336, 1.348, 16.471], [6.413, 7.411, 17.703], [5.322, 5.232, 13.193], [6.91, 7.377, 22.605], [1.346, 3.643, 21.822], [5.207, 7.4, 23.824], [10.426, 3.567, 23.411], [10.403, 8.932, 18.247], [4.178, 3.723, 18.154], [9.452, 9.864, 16.684], [5.459, 8.971, 18.175], [4.408, 3.634, 14.012], [8.244, 1.412, 21.092], [9.321, 3.198, 18.844], [9.503, 9.157, 23.227], [10.466, 7.529, 20.358], [3.552, 5.399, 19.292], [2.358, 3.813, 19.96], [7.609, 1.632, 19.182], [7.969, 8.135, 23.998], [8.256, 6.26, 21.46], [9.119, 5.187, 22.985], [5.636, 2.034, 21.998], [0.668, 8.685, 14.246], [2.659, 2.194, 22.349], [4.839, 5.474, 21.577], [2.925, 4.538, 14.945], [2.274, 5.1, 22.828], [2.923, 0.076, 23.591], [8.428, 9.091, 21.516], [6.331, 3.956, 21.843], [3.943, 0.82, 17.66], [6.042, 0.558, 19.928], [5.786, 6.224, 16.122], [10.202, 6.847, 23.471], [4.118, 9.014, 23.061], [4.086, 9.902, 19.336], [1.225, 7.462, 18.732], [4.576, 3.734, 23.906], [5.437, 0.095, 23.551], [7.964, 3.374, 22.89], [1.555, 2.123, 17.204], [2.695, 8.762, 18.564], [8.797, 5.265, 19.606], [8.388, 10.368, 18.558], [9.33, 1.879, 22.768], [2.904, 3.229, 12.303], [0.151, 0.429, 23.378], [5.336, 5.924, 18.635], [5.974, 4.279, 17.273], [6.773, 0.194, 21.925], [8.942, 8.634, 19.633], [9.237, 9.497, 14.677], [2.822, 7.427, 23.287], [1.632, 0.298, 21.858], [0.186, 7.19, 15.741], [1.238, 6.904, 22.08], [5.743, 8.848, 21.658], [0.338, 1.885, 21.318], [10.328, 4.978, 21.235], [0.78, 8.873, 22.194], [6.561, 0.275, 14.302], [6.71, 8.21, 13.848], [7.703, 7.169, 19.279], [2.543, 0.495, 15.817], [0.088, 4.57, 16.05], [2.338, 6.61, 20.32], [1.825, 5.907, 15.677], [1.286, 0.605, 10.957], [8.034, 9.96, 13.168], [8.184, 8.007, 16.775], [0.866, 9.695, 15.992], [10.255, 2.941, 17.13], [5.112, 9.448, 13.522], [10.125, 6.028, 18.28], [2.888, 2.285, 18.665], [6.495, 6.297, 14.236], [7.79, 5.13, 17.626], [1.786, 8.712, 12.144], [3.826, 1.914, 14.965], [7.158, 3.915, 20.06], [5.54, 1.233, 15.961], [5.826, 3.492, 15.459], [2.398, 6.031, 17.671], [2.481, 5.967, 12.008]]}, "structure_after_r2SCAN": {"cell_angstrom": [10.5, 10.5, 29.0], "elements": "O O O Si O O Si Si O O O O O O Si O O Si Si O O O Si O O Si Si Si Si O O O Si Si O O O O O O O O O Si O Si O O O O O O Si Si Si O Si O Si O Si O O Si O Si Si O O O O O O O Hf Hf O O O Hf O O O Hf O Hf Hf O O O O Hf O Hf O O Hf O Hf O Hf O O Hf O Hf O O O O O O Hf O O O O Hf Hf Hf O O O O O Hf O Hf O O O Hf Hf Hf O O Hf O Hf O O O O O O O Lu O O Sn O Sn O O Sn Sn O Sn Sn O O O O Lu O O O", "tags": "01010100010011000111100111110000001010000111001100110011100000001111001121211112211112222111111121111222212212222111221122211112121121122122112111111111111111111111111", "positions_angstrom": [[1.491, 1.993, 8.624], [2.249, 4.194, 9.965], [9.067, 2.102, 5.118], [3.972, 2.022, 11.619], [9.126, 8.83, 7.276], [1.707, 7.208, 14.083], [10.117, 4.784, 8.0], [3.852, 3.66, 6.287], [1.049, 8.034, 7.343], [5.211, 8.633, 9.757], [8.272, 7.332, 5.276], [5.706, 0.946, 7.845], [7.238, 1.95, 9.785], [0.349, 10.16, 8.694], [5.2, 6.271, 6.902], [8.322, 10.027, 5.081], [3.523, 3.583, 7.847], [0.561, 1.007, 9.512], [2.058, 4.443, 11.538], [0.52, 4.225, 11.953], [7.57, 7.786, 10.694], [2.605, 4.09, 5.375], [10.39, 8.672, 8.278], [6.333, 9.875, 11.755], [9.361, 6.196, 11.603], [8.456, 2.068, 10.882], [6.6, 9.034, 10.381], [9.694, 4.692, 11.146], [1.323, 4.971, 5.749], [8.034, 4.657, 5.472], [4.728, 7.453, 5.896], [4.507, 6.543, 8.349], [7.152, 0.854, 8.596], [3.943, 8.838, 6.192], [2.876, 7.673, 10.104], [4.949, 4.838, 6.197], [10.048, 4.765, 9.572], [9.481, 3.463, 7.296], [6.614, 1.457, 5.399], [8.233, 0.871, 7.377], [0.058, 4.29, 5.01], [7.404, 9.939, 9.326], [1.405, 0.138, 13.579], [3.999, 7.927, 8.995], [1.112, 4.947, 7.378], [1.286, 8.006, 5.73], [9.742, 1.799, 9.914], [3.763, 2.071, 10.022], [4.82, 10.1, 5.765], [6.773, 6.34, 7.163], [8.523, 3.62, 11.383], [10.038, 7.897, 9.666], [9.26, 3.594, 5.679], [5.319, 1.043, 6.255], [2.746, 2.941, 9.076], [4.199, 7.975, 12.481], [1.998, 10.393, 12.108], [9.29, 6.03, 7.36], [9.034, 8.709, 5.651], [0.013, 8.662, 5.002], [8.076, 6.075, 6.279], [2.578, 8.879, 5.342], [1.52, 6.485, 5.252], [8.101, 0.973, 5.754], [5.278, 2.448, 12.367], [2.864, 7.509, 11.74], [9.158, 7.688, 11.026], [9.47, 8.744, 12.246], [3.565, 8.89, 7.771], [4.25, 2.17, 5.859], [3.565, 0.441, 12.101], [8.535, 1.072, 12.125], [6.735, 5.53, 23.13], [6.538, 2.462, 17.494], [4.023, 5.768, 23.23], [9.168, 6.319, 16.36], [2.475, 0.926, 19.754], [3.199, 9.572, 21.103], [4.043, 9.807, 15.084], [4.14, 1.865, 23.269], [8.047, 0.416, 23.272], [8.498, 6.056, 14.521], [9.31, 1.498, 16.289], [6.358, 7.537, 17.554], [5.543, 5.239, 13.035], [6.805, 7.458, 22.444], [1.241, 3.724, 21.661], [5.102, 7.48, 23.663], [10.321, 3.648, 23.249], [10.398, 9.158, 18.197], [4.196, 3.801, 18.12], [9.433, 10.031, 16.627], [5.432, 9.116, 17.996], [4.494, 3.731, 13.889], [8.147, 1.498, 20.947], [9.236, 3.255, 18.719], [9.398, 9.238, 23.065], [10.354, 7.599, 20.148], [3.51, 5.506, 19.205], [2.281, 3.906, 19.818], [7.531, 1.736, 19.059], [7.864, 8.216, 23.836], [8.15, 6.34, 21.299], [9.013, 5.267, 22.824], [5.53, 2.114, 21.836], [0.549, 8.807, 14.158], [2.554, 2.274, 22.188], [4.733, 5.555, 21.415], [3.095, 4.739, 14.839], [2.169, 5.18, 22.667], [2.818, 0.157, 23.429], [8.322, 9.171, 21.355], [6.225, 4.036, 21.682], [3.871, 0.925, 17.505], [5.948, 0.652, 19.772], [5.853, 6.322, 15.943], [10.096, 6.927, 23.31], [4.013, 9.094, 22.899], [3.999, 9.988, 19.181], [1.144, 7.545, 18.468], [4.47, 3.815, 23.744], [5.331, 0.175, 23.39], [7.858, 3.455, 22.728], [1.51, 2.302, 17.065], [2.687, 8.789, 18.388], [8.71, 5.352, 19.498], [8.311, 10.502, 18.403], [9.224, 1.959, 22.606], [2.917, 3.219, 12.255], [0.045, 0.51, 23.217], [5.278, 6.054, 18.453], [5.951, 4.398, 17.17], [6.667, 0.275, 21.764], [8.868, 8.735, 19.481], [9.157, 9.514, 14.644], [2.716, 7.508, 23.125], [1.527, 0.378, 21.696], [0.419, 7.356, 16.203], [1.133, 6.985, 21.918], [5.638, 8.929, 21.496], [0.234, 1.965, 21.152], [10.224, 5.06, 21.092], [0.675, 8.954, 22.032], [6.487, 0.318, 14.259], [6.676, 8.301, 13.749], [7.64, 7.244, 19.12], [2.49, 0.64, 15.684], [0.066, 4.654, 15.858], [2.222, 6.695, 20.147], [1.776, 5.892, 15.596], [1.312, 0.664, 10.909], [7.955, 9.978, 13.136], [8.214, 8.144, 16.754], [0.817, 9.842, 15.865], [10.189, 3.08, 17.016], [5.039, 9.51, 13.446], [10.12, 5.952, 18.22], [2.843, 2.401, 18.539], [6.633, 6.366, 14.097], [7.79, 5.225, 17.453], [1.77, 8.757, 12.049], [3.836, 2.008, 14.81], [7.046, 3.994, 19.894], [5.515, 1.342, 15.897], [5.844, 3.568, 15.36], [2.417, 6.044, 17.547], [2.535, 5.928, 11.925]]}, "run_times": ["melt and quench of 2 cells with the learned potential PET-MAD, 64 runs (167 atoms): 2,305 to 6,877 s each on 4 vCPUs (AMD EPYC, Intel Xeon).", "r²SCAN relaxation, 128 runs (167 atoms): 154 to 1,148 s each on 16 vCPUs (AMD EPYC, Intel Xeon).", "HSE06 single point, 4 runs (167 atoms): 559 to 958 s each on 16 vCPUs (AMD EPYC, Intel Xeon)."]}